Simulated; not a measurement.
{"formula": "CaZrIrO6", "space_group": "P-31c", "property": "magnetic ground state among collinear orders", "method": {"name": "r²SCAN", "program": "dft", "known_error": "On insulators without a U in our tests, it told rightly whether a magnet has a net moment or is an antiferromagnet in 124 of 135, missed measured ordered moments by 0.4 μB on average, and gave an order to 9 of 22 that really have none. Its competing phases and elements may have used any of our builds. Put on one zero, their energies agreed within 0.13 meV per atom in nine of ten, but about one magnetic run in fifty ended in another state."}, "notes": ["The moments are spins alone, and a site's is that within a sphere whose radius is about 0.4 of its atom's shortest bond. That holds only a third to three quarters of a 4d or 5d ion's spin.", "The values with spin–orbit coupling rest on a further run, with no atom moved and the spins started along c. All the others leave it out.", "With spin–orbit coupling a gap in r²SCAN is usually too narrow, so it needn't be nearer the real one than the gap without.", "The magnetic orders were compared without spin–orbit coupling, which is strong on Ir, and can change which is lowest."], "caution": "Some of these results are doubtful; see the notes after them.", "values": {"magnetic_order": "antiferromagnetic", "net_moment_μB_per_formula_unit": 0.0, "site_moments_μB": {"Ir": [1.15, -1.15], "O": [0.17, -0.17]}, "with_spin_orbit": {"sizes_of_spin_moments_μB": {"Ir": 1.08, "O": 0.16}}, "without_it_on_the_same_k_points": {"sizes_of_spin_moments_μB": {"Ir": 1.15, "O": 0.17}}, "list_of_orders": [{"order": "the ground state's order (spins opposed in 2/3 of the Ir–Ir pairs at 5.32 Å and 2/3 at 5.81 Å)", "energy_meV_per_magnetic_atom": -30}, {"order": "spins opposed in 2/3 of the Ir–Ir pairs at 5.32 Å and half at 5.81 Å", "energy_meV_per_magnetic_atom": -29}, {"order": "spins opposed in 2/3 of the Ir–Ir pairs at 5.32 Å and 1/3 at 5.81 Å", "energy_meV_per_magnetic_atom": -27}, {"order": "spins opposed in none of the Ir–Ir pairs at 5.32 Å and all at 5.81 Å", "energy_meV_per_magnetic_atom": -14.4}, {"order": "parallel spins", "energy_meV_per_magnetic_atom": 0}]}, "structure": {"cell": {"a": 5.322, "c": 9.85}, "sites": [["Ca", "2b", 0, 0, 0], ["Zr", "2c", "1/3", "2/3", 0.25], ["Ir", "2d", "2/3", "1/3", 0.25], ["O", "12i", 0.0233, 0.3744, 0.6409]], "relaxed_in": "r²SCAN", "starting_structure": "a calculated one from the Alexandria database"}, "ground_state": {"method": "r²SCAN", "program": "dft", "energy_above_hull_meV_per_atom": 75}, "notes_on_the_results": {"notes": ["By their coarse meshes of k-points, the list's energies can be several meV off.", "The magnetic order is undecided, since the states that were compared may fill their orbitals differently. The values are for the one that ends lowest. Spins are opposed in 2/3 of the Ir–Ir pairs at 5.32 Å and in 2/3 at 5.80 Å. The spins form alternating (110) layers, 2.7 Å apart.", "This is the lowest state found from seven collinear starts. The list's distances and energies, per Ir, are from rougher runs with fewer k-points, on the structure relaxed from parallel spins. With the two compared states relaxed and with the full k-points, this state lies 30 meV per Ir below parallel spins. The list leaves out further states, from −7.3 up.", "This order drops a symmetry axis through the Ir ions, whose partly filled d level can then take a filling of its orbitals that parallel spins may have missed. So its difference from parallel spins may not be a coupling of the spins, and the order is in doubt.", "The ground state's band edges weren't searched for again with spin–orbit coupling, so its gap with that may be too wide.", "Without a U, the gap in r²SCAN of a compound with moments on an open d shell can be several times too narrow."]}}